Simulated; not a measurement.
{"formula": "SrY2Se3", "space_group": "P-3m1", "property": "orbital make-up of the electronic states", "method": {"name": "r²SCAN+rVV10, with Löwdin's projections of the states", "program": "our DFT code", "known_error": "In our tests on 61 crystals, our DFT code and VASP agreed within 0.05 eV on a centre and 1 point on a share nine times in ten, but another choice of orbitals often changes a share by 10 to 60% of itself, and typically moves a centre by 0.1 eV, or by 0.3 for an early metal's d and 0.7 for a metal's p."}, "notes": ["Our DFT code projects the states on free atoms' orbitals, made orthogonal by Löwdin's method, and our own script averages over energy, so counts and shares are approximate.", "A shell's centre is the mean energy of the middle 80% of its filled states, over all its element's atoms, and its marks are the means around their 10% and 90% points. Its count includes its share of the bonds, so a formally empty shell has one too.", "Energies are from the Fermi level, and states are counted down to −17 eV. A shell may have gaps between its marks, so its centre is a mean and needn't be a level. Weight in a distant band can pull a mark far out, and the centre too.", "Densities of states are of both spins, and are converged to about 5%, except beside narrow peaks and in dips. Those at the Fermi level are averaged over about 0.1 eV, so beside a steep edge they take in its tail.", "The rest of the states lies in shells that aren't named, such as most elements' outer s, or in no orbital, as between the atoms. Most metals' empty p shells aren't projected on, so their neighbours' counts and shares take in part of that weight.", "The empty d shell of Sr is projected on for the shares, and not for the counts.", "The d shells of Sr and Y are wide enough to take in part of the neighbours' states, so their weight in the filled states and at the Fermi level can be too high.", "These states are calculated without spin–orbit coupling, which would split Se 4p."], "structure": {"cell": {"a": 4.157, "c": 10.225}, "sites": [["Sr", "1a", 0, 0, 0], ["Y", "2d", "1/3", "2/3", 0.3497], ["Se", "1b", 0, 0, 0.5], ["Se", "2d", "1/3", "2/3", 0.8159]], "relaxed_in": "r²SCAN+rVV10", "starting_structure": "a calculated one from the Open Quantum Materials Database"}, "values": {"filled_shells": {"Y 4d": {"electrons_per_atom": 2.2, "centre_eV": null, "lower_mark_eV": null, "upper_mark_eV": -0.4}, "Se 4p": {"electrons_per_atom": 4.8, "centre_eV": -4.92, "lower_mark_eV": -6.2, "upper_mark_eV": -4.0}}, "states_at_the_fermi_level_per_eV_per_atom": 0.34, "mean_states_per_eV_per_atom_in_ranges_from_the_fermi_level": {"−1.5 to 0 eV": 0.22, "−0.3 to 0 eV": 0.24, "0 to 0.3 eV": 0.44, "0 to 1.5 eV": 0.59}, "shares_at_the_fermi_level_percent": {"Y 4d": 73, "Sr 4d": 14, "Se 4p": 7, "the rest": 6}, "states_at_the_fermi_level_per_eV_per_atom_of_its_element": {"Sr 4d": 0.29, "Y 4d": 0.76, "Se 4p": 0.045}}, "ground_state": {"method": "r²SCAN+rVV10", "program": "our DFT code", "energy_above_hull_meV_per_atom": 8, "magnetic_order": "none"}, "notes_on_the_results": {"notes": ["Part of Y 4d lies far down, among the s bands, which pull its lower mark down to −10.8 eV, and can pull its centre too, which comes out at −3.79 eV, so neither is given as a value.", "Within 1.5 eV of the Fermi level the density of states, per eV and atom and averaged over about 0.1 eV, is highest (0.88) at the upper end of that range. Within 1.5 eV of the Fermi level it is lowest (0.084) at the lower end of that range."]}, "run_times": {"this_property": ["Our DFT code, r²SCAN+rVV10 single point with density of states, 2 runs (6 atoms, 400 k-points, 2,268-point k-mesh for the density of states): 13 to 16 s each on 16 vCPUs (AMD EPYC).", "Of these, the runs added for the analysis of the shells (methods run: r²SCAN+rVV10) used 4.3 vCPU-minutes.", "Of these, the runs added for the analysis of the Fermi level (methods run: r²SCAN+rVV10) used 3.5 vCPU-minutes.", "A calculation may also rest on runs that weren't added for it."]}}